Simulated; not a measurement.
{"formula": "CuMgGeO4", "space_group": "Imma", "property": "Bader charges", "method": {"name": "r²SCAN+U (U = 3 eV on Cu), with Bader's analysis of the density", "program": "our DFT code", "known_error": "In our tests on over 100 crystals, our DFT code's and VASP's mean charges of an element differed by 0.01 e in the median, and by about 0.3 e at most, in perchlorates, where our DFT code's match a calculation with all the electrons."}, "notes": ["Sites are numbered by element in the order of the structure's list, and are given only where an element's atoms differ by 0.05 e or more.", "A Bader charge is not an oxidation state: in a salt it's usually smaller, and in an alloy it also counts how the atoms share the space.", "Our own script averages the atoms' charges, and gives any maximum of the density on a bond between two like atoms of a non-metal or metalloid to those atoms.", "The remaining notes are on the crystal's structure and ground state.", "In our tests on ten oxides and oxychlorides of divalent Cu, the gap in r²SCAN with a U missed measured ones by 0.4 eV on average, and was from 1.0 too narrow to 0.4 too wide.", "r²SCAN+U can choose the wrong magnetic order, or give one to a crystal that really has none."], "caution": "The crystal's structure or ground state is in some doubt; see the notes after the results.", "structure": {"cell": {"a": 5.713, "b": 5.722, "c": 8.909}, "sites": [["Cu", "4c", 0.25, 0.25, 0.25], ["Mg", "4e", 0, 0.25, 0.6459], ["Ge", "4a", 0, 0, 0], ["O", "8h", 0, 0.0179, 0.2131], ["O", "8i", 0.2235, 0.25, 0.9902]], "relaxed_in": "r²SCAN+U (U = 3 eV on Cu)", "starting_structure": "a calculated one from the Alexandria database"}, "values": {"mean_charges_e": {"Cu": 1.21, "Mg": 1.75, "Ge": 2.51, "O": -1.37}, "charges_of_unlike_sites_e": {"O1": -1.34, "O2": -1.4}, "mean_basin_volumes_Å3": {"Cu": 9.1, "Mg": 5.3, "Ge": 6.1, "O": 13.1}}, "ground_state": {"method": "r²SCAN+U", "program": "our DFT code", "energy_above_hull_meV_per_atom": 49, "magnetic_order": "antiferromagnetic", "kind_of_order_is_decided_in_this_method": false}, "notes_on_the_results": {"notes": ["The remaining notes are on the crystal's structure and ground state.", "The magnetic order is undecided, since the lowest states are too close to rank with confidence.", "The gap depends on the order: in r²SCAN+U and on the same k-points, another state, with a net moment of 1.0 μB per formula unit, has a gap that is 0.15 eV narrower."]}, "run_times": {"this_property": ["Our DFT code, r²SCAN+U single point with Bader charges (28 atoms, 160 k-points, spin-polarised): 52 s on 16 vCPUs (AMD EPYC)."]}}